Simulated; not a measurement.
{"formula": "BaV(PO4)2", "space_group": "C2/m", "property": "band gap", "method": {"name": "HSE06, without phonons or spin–orbit coupling", "program": "dft", "known_error": "In our tests on seven magnetic oxides of Ti or V, HSE06's gap was 0.9 to 2.2 eV wider than the measured one."}, "notes": ["Whether the gap is direct is judged in the zone of the magnetic cell, which is twice as large as the crystal's primitive cell and folds its bands.", "Excitations within a partly filled d shell can absorb light far below this gap.", "The remaining notes are on the crystal's structure and ground state.", "r²SCAN+U can choose the wrong magnetic order, or give one to a crystal that really has none.", "A U can give moments to a compound with one d electron that really has none, as it does the metal SrVO₃, and VO₂, whose ions really pair."], "values": {"band_gap_eV": 3.08, "gap_type": "indirect", "least_direct_gap_eV": 3.15, "sizes_of_the_largest_moments_within_atomic_spheres_μB": {"V": 0.79}}, "structure": {"cell": {"a": 8.104, "b": 5.202, "c": 7.749, "beta": 95.49}, "sites": [["Ba", "2a", 0, 0, 0], ["V", "2c", 0, 0, 0.5], ["P", "4i", 0.3699, 0, 0.7046], ["O", "4i", 0.2246, 0, 0.5596], ["O", "4i", 0.3151, 0, 0.8858], ["O", "8j", 0.0254, 0.257, 0.3192]], "relaxed_in": "r²SCAN+U (U = 1 eV on V)", "starting_structure": "a calculated one, made by putting other elements into a structure from the Materials Project or the Crystallography Open Database and relaxing it with the learned potential PET-OMat"}, "ground_state": {"method": "r²SCAN+U", "program": "dft", "energy_above_hull_meV_per_atom": 0, "band_gap_eV": 1.43, "magnetic_order": "antiferromagnetic"}, "run_times": {"this_property": ["HSE06 single point with band energies (24 atoms, 32 k-points, bands at 1 k-point, spin-polarised): 69 s on 16 vCPUs (AMD EPYC)."]}}